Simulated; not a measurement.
{"formula": "Y4ScAl2", "space_group": "R-3m", "property": "plasma frequency and Fermi velocity", "method": {"name": "r²SCAN", "program": "The DFT code and BoltzTraP2 26.3.1", "known_error": "In our tests on 28 metals, its plasma frequencies missed the measured ones by 13% in the median and were mostly too high, most of all in the magnets Fe and FeSn, at 1.7 and 2.6 times the measured."}, "notes": ["BoltzTraP2 interpolated the bands from 132 irreducible k-points. The sums over the Fermi surface are at 300 K, without spin–orbit coupling. The plasma frequency is Drude's, unscreened. All electrons are taken to have one mean free path λ, which isn't calculated. Correlations that make electrons heavier are left out.", "These are the figures of the magnetic order that is given, and can change much with that order."], "caution": "The crystal's structure or ground state is in some doubt; see the notes after the results.", "structure": {"cell": {"a": 5.182, "c": 24.214}, "sites": [["Y", "6c", 0, 0, 0.1344], ["Y", "6c", 0, 0, 0.396], ["Sc", "3a", 0, 0, 0], ["Al", "6c", 0, 0, 0.2649]], "relaxed_in": "r²SCAN", "starting_structure": "a calculated one from the Alexandria database"}, "values": {"plasma_frequency_eV": 2.62, "rms_fermi_velocity_1e5_m_per_s": 2.61, "resistivity_times_mean_free_path_1e-16_ohm_m2": 20.3, "lowest_plasma_frequency_eV": 2.47, "highest_plasma_frequency_eV": 2.89, "resistivity_times_mean_free_path_along_best_axis_1e-16_ohm_m2": 17.8, "resistivity_times_mean_free_path_along_worst_axis_1e-16_ohm_m2": 21.8, "spin_polarisation_of_current_percent": 13}, "ground_state": {"method": "r²SCAN", "program": "dft", "energy_above_hull_meV_per_atom": 85, "magnetic_order": "ferromagnetic"}, "notes_on_the_results": {"notes": ["The plasma frequency is 2.47 eV in the ab plane and 2.89 along c, with a root mean square of 2.62.", "The resistivity times λ is 21.8 × 10⁻¹⁶ Ω m² in the ab plane and 17.8 along c, with a harmonic mean of 20.3.", "The mean plasma frequency is 1.97 eV for the majority spin and 1.73 eV for the minority spin, which add in squares. In these sums the two spins have 0.77 and 0.27 states per eV and atom, with root-mean-square velocities of 2.27 and 3.40 × 10⁵ m/s. With one relaxation time, the current's spin polarisation is 13%, in favour of the majority spin.", "The remaining notes are on the crystal's structure and ground state.", "DFT often gives a metal weak moments that the real one lacks, so this one's may not be real."]}, "run_times": {"this_property": ["r²SCAN single point with band energies, 3 runs (7 atoms, 512 k-points, spin-polarised): from 7 s (bands at 58 k-points) to 27 s (bands at 320 k-points) on 16 vCPUs, summing to 42 s.", "BoltzTraP2, band interpolation and Boltzmann transport, 2 runs (7 atoms, 10 bands): 4 s (58 irreducible k-points) and 4 s (132 irreducible k-points) on 4 vCPUs (AMD EPYC).", "Together these used 12 vCPU-minutes."]}}